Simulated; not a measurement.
{"formula": "KFe4(PO4)3", "space_group": "P2_1/c", "property": "effective masses", "method": {"name": "r²SCAN+U without spin–orbit coupling or phonons, as the bare bands' conductivity masses, averaged over each edge's carriers at 300 K", "program": "The DFT code and BoltzTraP2 26.3.1"}, "notes": ["A carrier's mass is the harmonic mean over directions.", "The distance to the next band is the least at one k-point, among the states within 0.1 eV of the edge.", "A density-of-states mass is that of one band with both spins which would hold as many carriers.", "The moments are held in their order, which a real crystal may have lost at 300 K. Another order, even of nearly the same energy, can halve or double a heavy mass.", "Values are capped at 50 mₑ. A heavier mass is only rough, and the interpolation's noise can make it far too light.", "These masses can depend strongly on the U, and with the same U two codes differed by a quarter in one of our tests. Real carriers in such a crystal may hop as small polarons, which are left out.", "Coordinates of k are in the reciprocal axes of the conventional cell.", "The remaining notes are on the crystal's structure and ground state.", "In our tests on oxides, the gap in r²SCAN with a U missed measured ones by 0.5 eV on average, and was about as often too wide as too narrow.", "r²SCAN+U can choose the wrong magnetic order, or give one to a crystal that really has none.", "With a U, an order of the d orbitals can distort a crystal far more than it really does."], "caution": "Some of these results are doubtful; see the notes after them.", "values": {"electron_mass_mₑ": 21, "electron_masses_by_direction_mₑ": {"along b": 14, "at 6° from a": 18, "at 6° from the normal to the ab plane": "over 50"}, "electron_density_of_states_mass_mₑ": 6.8, "effective_density_of_conduction_states_at_300_K_per_cm3": 4.4e+20, "conduction_bottom_at": "zone-boundary point k = (0.5, 0, 0)", "distance_to_the_next_conduction_band_of_its_spin_eV": 0.0, "distance_to_the_conduction_bottom_of_the_other_spin_eV": 0.17, "hole_mass_mₑ": "over 50", "hole_masses_by_direction_mₑ": {"along a": "over 50", "normal to the ab plane": "over 50", "along b": "over 50"}, "hole_density_of_states_mass_mₑ": 14, "effective_density_of_valence_states_at_300_K_per_cm3": 1.4e+21, "valence_top_at": "zone-boundary point k = (0.5, 0, 0)", "distance_to_the_next_valence_band_of_its_spin_eV": 0.0, "distance_to_the_valence_top_of_the_other_spin_eV": 0.31}, "structure": {"cell": {"a": 6.25, "b": 9.828, "c": 17.742, "beta": 110.33}, "sites": [["K", "4e", 0.049, 0.2052, 0.0348], ["Fe", "4e", 0.0495, 0.2461, 0.2963], ["Fe", "4e", 0.3469, 0.5183, 0.36], ["Fe", "4e", 0.4108, 0.5381, 0.9059], ["Fe", "4e", 0.4459, 0.7485, 0.199], ["P", "4e", 0.1578, 0.0455, 0.6662], ["P", "4e", 0.2245, 0.0381, 0.215], ["P", "4e", 0.4695, 0.214, 0.9634], ["O", "4e", 0.0152, 0.5943, 0.3275], ["O", "4e", 0.0844, 0.5904, 0.8805], ["O", "4e", 0.1696, 0.6108, 0.182], ["O", "4e", 0.2258, 0.6176, 0.7226], ["O", "4e", 0.2307, 0.1593, 0.9089], ["O", "4e", 0.2419, 0.1191, 0.7511], ["O", "4e", 0.3067, 0.1008, 0.302], ["O", "4e", 0.3159, 0.0861, 0.6217], ["O", "4e", 0.371, 0.685, 0.5852], ["O", "4e", 0.3946, 0.0905, 0.1768], ["O", "4e", 0.4486, 0.6431, 0.4564], ["O", "4e", 0.4553, 0.1322, 0.4783]], "relaxed_in": "r²SCAN+U (U = 2.5 eV on Fe)", "starting_structure": "a calculated one from the Materials Project"}, "ground_state": {"method": "r²SCAN+U", "program": "dft", "energy_above_hull_meV_per_atom": 3, "magnetic_order": "ferrimagnetic", "kind_of_order_is_decided_in_this_method": false}, "notes_on_the_results": {"notes": ["Electrons, whose edge lies at the zone-boundary point k = (0.5, 0, 0): 13.6 mₑ along b, 17.7 at 6° from a and 65 at 6° from the normal to the ab plane, with a harmonic mean of 20.6. Their density-of-states mass, that of one band with both spins which would hold as many carriers as all their valleys do, is 6.80 mₑ. At the edge's own wavevector, the next band of its spin lies 0.02 eV higher. Among the states within 0.1 eV of the edge, that vertical distance falls to zero. The other spin's edge lies about 0.17 eV higher.", "Holes, whose edge lies at the zone-boundary point k = (0.5, 0, 0): 120 mₑ along a, 6100 normal to the ab plane and 8100 along b, with a harmonic mean of 350. Their density-of-states mass, that of one band with both spins which would hold as many carriers as all their valleys do, is 14.4 mₑ. Two bands of one spin meet at the edge, to within 5 meV. The other spin's edge lies about 0.31 eV lower.", "The remaining notes are on the crystal's structure and ground state.", "The crystal's relaxation began in space group Pnnm with 80 atoms in the primitive cell, and didn't keep that symmetry.", "The magnetic order is undecided, since the lowest states are too close to rank with confidence."], "on_the_method": {"known_error": "We have no test on magnets or on bands as narrow as its electrons' and holes', whose masses depend strongly on the functional and the U, and whose real carriers often hop as small polarons."}}, "run_times": {"this_property": ["r²SCAN+U single point with band energies, 10 runs (80 atoms, 40 k-points, spin-polarised): from 67 s (bands at 1 k-point) to 18 min (bands at 108 k-points) on 16 vCPUs, summing to 64 min.", "BoltzTraP2, band interpolation and Boltzmann transport (80 atoms, 32 bands, 150 irreducible k-points): 5 s on 4 vCPUs (Intel Xeon).", "Together these used 17 vCPU-hours."]}}